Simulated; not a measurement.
{"formula": "C16H13N3O4", "space_group": "P-1", "property": "relaxed structure and formation energy", "method": {"name": "r²SCAN+rVV10", "program": "dft", "known_error": "On molecular and organic crystals with hydrogen in our tests, none with a Hubbard U, it put 14 formation energies 0.1 eV per atom below their measured enthalpies, and made volumes 5% too small, on average. Its competing phases and elements may have used any of our builds. Put on one zero, their energies agreed within 0.13 meV per atom in nine of ten, but about one magnetic run in fifty ended in another state."}, "notes": ["The hull is built from a list of measured and predicted phases of these elements, in the same method. Most of those were relaxed by a learned potential and then loosely by DFT, which in a few left the potential's cell as it was.", "The formation energy leaves out zero-point energy, which matters with so much hydrogen, and in our tests those of compounds rich in N–H bonds lay 0.06 to 0.19 eV per atom below their measured enthalpies.", "The cohesive energy is relative to free atoms, and not to free molecules.", "An organic compound can lie far above the hull and still keep, since its bonds change only over high barriers.", "The groups are judged by their atoms' distances, and leave out bonds to metals.", "A label such as C1 counts that element's sites, in the structure's order.", "The formation energy is relative to graphite, H₂ molecules, O₂ molecules and N₂ molecules.", "Our list of phases has no other structure of this formula, so none was compared."], "caution": "Some of these results are doubtful; see the notes after them.", "structure": {"cell": {"a": 8.81, "b": 8.921, "c": 9.414, "alpha": 70.32, "beta": 75.85, "gamma": 75.57}, "sites": [["C", "2i", 0.0142, 0.2788, 0.4357], ["C", "2i", 0.0164, 0.0566, 0.7271], ["C", "2i", 0.076, 0.6547, 0.0539], ["C", "2i", 0.1015, 0.6959, 0.4404], ["C", "2i", 0.1029, 0.8074, 0.2946], ["C", "2i", 0.1329, 0.0352, 0.6023], ["C", "2i", 0.1337, 0.1421, 0.4559], ["C", "2i", 0.2087, 0.6343, 0.1186], ["C", "2i", 0.2304, 0.7763, 0.1607], ["C", "2i", 0.3118, 0.4884, 0.1463], ["C", "2i", 0.3267, 0.3197, 0.6701], ["C", "2i", 0.3596, 0.4522, 0.7208], ["C", "2i", 0.3944, 0.744, 0.1969], ["C", "2i", 0.3717, 0.1535, 0.7817], ["C", "2i", 0.4602, 0.8805, 0.1918], ["C", "2i", 0.4848, 0.5943, 0.2269], ["H", "2i", 0.011, 0.365, 0.3227], ["H", "2i", 0.0185, 0.9663, 0.8378], ["H", "2i", 0.1933, 0.5881, 0.4567], ["H", "2i", 0.2243, 0.1169, 0.3619], ["H", "2i", 0.2185, 0.8859, 0.0632], ["H", "2i", 0.2087, 0.3479, 0.0769], ["H", "2i", 0.2006, 0.3416, 0.6633], ["H", "2i", 0.2663, 0.4797, 0.8143], ["H", "2i", 0.2949, 0.1455, 0.8941], ["H", "2i", 0.3608, 0.5668, 0.6289], ["H", "2i", 0.3852, 0.2527, 0.1438], ["H", "2i", 0.3578, 0.0555, 0.7445], ["H", "2i", 0.3952, 0.3218, 0.5558], ["O", "2i", 0.2678, 0.8102, 0.7598], ["O", "2i", 0.3556, 0.8668, 0.5155], ["O", "2i", 0.3832, 0.0192, 0.1581], ["O", "2i", 0.441, 0.465, 0.2119], ["N", "2i", 0.0374, 0.321, 0.9989], ["N", "2i", 0.2605, 0.8939, 0.6274], ["N", "2i", 0.3039, 0.3557, 0.116]], "relaxed_in": "r²SCAN+rVV10", "before_relaxation": {"source": "a measured one from the Crystallography Open Database", "space_group": "P-1", "cell": {"a": 9.013, "b": 9.053, "c": 9.66, "alpha": 70.92, "beta": 76.94, "gamma": 75.47}, "sites": [["C", "2i", 0.0122, 0.2788, 0.4501], ["C", "2i", 0.0151, 0.0576, 0.7275], ["C", "2i", 0.0737, 0.6564, 0.0568], ["C", "2i", 0.1005, 0.6979, 0.4317], ["C", "2i", 0.1017, 0.808, 0.2922], ["C", "2i", 0.128, 0.0384, 0.6078], ["C", "2i", 0.1291, 0.1449, 0.469], ["C", "2i", 0.2061, 0.638, 0.1203], ["C", "2i", 0.2252, 0.7788, 0.162], ["C", "2i", 0.3055, 0.4957, 0.1485], ["C", "2i", 0.3425, 0.3148, 0.6692], ["C", "2i", 0.3698, 0.4427, 0.7251], ["C", "2i", 0.3865, 0.7476, 0.1974], ["C", "2i", 0.3874, 0.1504, 0.7751], ["C", "2i", 0.4493, 0.8832, 0.1949], ["C", "2i", 0.476, 0.6023, 0.2254], ["H", "2i", 0.0096, 0.3535, 0.3574], ["H", "2i", 0.0176, 0.9817, 0.8195], ["H", "2i", 0.1774, 0.6065, 0.4458], ["H", "2i", 0.2056, 0.1276, 0.3903], ["H", "2i", 0.213, 0.8737, 0.0767], ["H", "2i", 0.215, 0.357, 0.087], ["H", "2i", 0.2339, 0.3337, 0.66], ["H", "2i", 0.289, 0.4582, 0.8073], ["H", "2i", 0.3166, 0.1416, 0.8682], ["H", "2i", 0.3644, 0.5425, 0.6466], ["H", "2i", 0.368, 0.278, 0.146], ["H", "2i", 0.3762, 0.0705, 0.7334], ["H", "2i", 0.4036, 0.3196, 0.5718], ["O", "2i", 0.2609, 0.8118, 0.7574], ["O", "2i", 0.3461, 0.8726, 0.5258], ["O", "2i", 0.3733, 0.0183, 0.163], ["O", "2i", 0.4337, 0.4722, 0.212], ["N", "2i", 0.0362, 0.3226, 0.9929], ["N", "2i", 0.253, 0.8973, 0.6319], ["N", "2i", 0.2958, 0.3621, 0.1231]]}}, "values": {"formation_energy_eV_per_atom": -0.118, "energy_above_hull_meV_per_atom": 327, "cohesive_energy_eV_per_atom": 5.1, "band_gap_eV": 1.72, "gap_is_direct": false, "least_direct_gap_eV": 1.77, "density_g_per_cm3": 1.56, "volume_Å3_per_atom": 9.22, "magnetic_order": "none", "covalent_groups_of_non_metals_per_formula_unit": {"C16H13N3O4": 1}, "dimensions_of_bonding": 0, "is_polar": false, "nearest_neighbours_Å": {"H–N": 1.01, "C–H": 1.08, "C–N": 1.16, "C–O": 1.23, "O–N": 1.23, "C–C": 1.35}, "neighbours": {"C1, C2, C4 and C7": "1 H at 1.08 to 1.09 Å and 2 C at 1.39 to 1.40 Å (C–C–C 118 to 121°)", "C3": "1 N at 1.16 Å and 1 C at 1.39 Å (N–C–C 177°)", "C5, C8 and C13": "3 C at 1.35 to 1.52 Å", "C6": "2 C at 1.39 Å and 1 N at 1.46 Å", "C9": "1 H at 1.10 Å and 3 C (1 at 1.50, 1 at 1.51 and 1 at 1.52 Å)", "C10": "1 N at 1.33 Å, 1 O at 1.36 Å and 1 C at 1.37 Å", "C11, C12 and C14": "2 H at 1.09 to 1.10 Å (106 to 108° apart) and 2 C at 1.48 to 1.53 Å (C–C–C 111 to 113°)", "C15 and C16": "1 O at 1.23 to 1.36 Å and 2 C at 1.35 to 1.50 Å", "H1, H2, H3, H4, H5, H7, H8, H9, H10, H12 and H13": "1 C at 1.08 to 1.10 Å", "H6": "1 N at 1.02 Å, facing 1 N at 1.93 Å (N–H···N 176°)", "H11": "1 N at 1.01 Å, facing 1 O at 2.05 Å (N–H···O 131°)", "O1 and O2": "1 N at 1.23 Å", "O3": "1 C at 1.23 Å", "O4": "2 C at 1.36 Å (120° apart)", "N1": "1 C at 1.16 Å", "N2": "2 O at 1.23 Å (124° apart) and 1 C at 1.46 Å", "N3": "2 H at 1.01 and 1.02 Å (117° apart) and 1 C at 1.33 Å"}, "lowest_mixture_of_other_formulas": [{"formula": "C", "share_of_atoms": 0.417}, {"formula": "(NH4)2CO3·H2O", "space_group": "Pnma", "share_of_atoms": 0.236, "formation_energy_eV_per_atom": -0.855, "structure_is_from": "OQMD"}, {"formula": "NH3·H2O", "space_group": "Pbca", "share_of_atoms": 0.194, "formation_energy_eV_per_atom": -0.675}, {"formula": "NH4CH2O2N", "space_group": "Ibam", "share_of_atoms": 0.153, "formation_energy_eV_per_atom": -0.731, "structure_is_from": "the Materials Project"}], "energy_above_that_mixture_meV_per_atom": 327}, "measured": ["Measured at an unlisted temperature: a = 9.013 Å, b = 9.053 Å, c = 9.660 Å, α = 70.92°, β = 76.94° and γ = 75.47° (Saini et al., Green Chemistry, 2020; COD 7239670). The relaxed volume is 6.7% smaller. In the measured cell, the relaxed fractional coordinates put every atom but H within 0.15 Å of its measured place, and every H within 0.32 Å. A measured place of H is often rough, above all where it was found with X-rays, which hardly see H and put it too near the atom that it is bonded to."], "notes_on_the_results": {"notes": ["DFT reaches this structure both by itself and after a learned potential has taken the relaxation's first steps. No distortion of lower symmetry was looked for, except any that an order of spins or orbitals brings, so the crystal may be unstable against one.", "Its volume ends 7% smaller than in the measured structure from which it began. The calculation leaves out thermal and zero-point expansion.", "The strongest bonds, judged by their lengths, form separate C₁₆H₁₃O₄N₃ groups, and the shortest contact between those is H–N at 1.93 Å. Between atoms other than H it is O–N at 2.82 Å.", "No moments survive from a start with parallel spins.", "The band gap is indirect, from the zone-boundary point k = (0, 0.5, 0) to the zone-boundary point k = (0.5, 0.5, 0.5). The least direct gap lies at the zone-boundary point k = (0, 0.5, 0). Here k is in the reciprocal axes of the conventional cell.", "In our tests on crystals of molecules, so narrow a gap in r²SCAN+rVV10 was typically 25 to 40% narrower than HSE06's, which may itself be too narrow."]}, "run_times": {"relaxation_and_ground_state": ["The learned potential PET-MAD, first guess at the structure, which DFT may not use (72 atoms): 40 s on 4 vCPUs (Intel Xeon).", "r²SCAN+rVV10 single point, 2 runs (72 atoms, 18 k-points, spin-polarised): 19 to 27 s each on 16 vCPUs.", "r²SCAN+rVV10 relaxation, 4 runs (72 atoms): from 25 s (12 k-points, 16 steps) to 99 s (18 k-points, 17 steps) on 16 vCPUs, summing to 3.0 min.", "r²SCAN+rVV10 single point with band energies, 2 runs (72 atoms, 18 k-points): 33 s (bands at 69 k-points) and 67 s (bands at 92 k-points) on 16 vCPUs (Intel Xeon).", "Together these used 90 vCPU-minutes."]}}